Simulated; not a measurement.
{"formula": "C4H6AgN3O3S", "space_group": "P-1", "property": "spin–orbit splittings at the band edges", "method": {"name": "r²SCAN with spin–orbit coupling", "program": "dft", "known_error": "In our tests on 11 semiconductors with no atom heavier than tellurium, r²SCAN's split-off energies were typically 5% under the measured ones (in Carrier and Wei, arXiv:cond-mat/0403409), while its gaps are usually too narrow, and its spin splittings have had only one test against measurement (Sakano et al., arXiv:1205.3005)."}, "notes": ["The bands, and so the gap, were made self-consistent with spin–orbit coupling, with no atom moved.", "The crystal has an inversion, which with time reversal keeps every level twofold, so no band's spins are split.", "Coordinates of k are in the reciprocal axes of the conventional cell.", "The remaining notes are on the crystal's structure and ground state.", "r²SCAN+rVV10 puts Cu's and Ag's filled d levels too high, so such a compound's gap is typically 0.6 to 1.1 eV too narrow, and can close."], "values": {"r²SCAN_gap_without_the_coupling_eV": 2.91, "r²SCAN_gap_with_the_coupling_eV": 2.89, "valence_top_at": "near k = (0.21, 0.37, −0.25)", "conduction_bottom_at": "zone-boundary point k = (0.5, −0.5, 0)", "valence_spin_splitting_meV": 0, "valence_spin_splitting_coefficient_α_eV_Å": 0, "conduction_spin_splitting_meV": 0, "conduction_spin_splitting_coefficient_α_eV_Å": 0}, "structure": {"cell": {"a": 6.699, "b": 7.77, "c": 8.573, "alpha": 99.92, "beta": 97.25, "gamma": 118.45}, "sites": [["Ag", "2i", 0.0277, 0.019, 0.3134], ["C", "2i", 0.2374, 0.6906, 0.7883], ["C", "2i", 0.2421, 0.7303, 0.626], ["C", "2i", 0.2851, 0.7606, 0.355], ["C", "2i", 0.3314, 0.7564, 0.1913], ["O", "2i", 0.1842, 0.3131, 0.9427], ["O", "2i", 0.2284, 0.0628, 0.9785], ["O", "2i", 0.2738, 0.2917, 0.1888], ["N", "2i", 0.1514, 0.8304, 0.5698], ["N", "2i", 0.1773, 0.8489, 0.4165], ["N", "2i", 0.2295, 0.2234, 0.0364], ["H", "2i", 0.0866, 0.6884, 0.8257], ["H", "2i", 0.2318, 0.5483, 0.7883], ["H", "2i", 0.2309, 0.6015, 0.1117], ["H", "2i", 0.2836, 0.8538, 0.1389], ["H", "2i", 0.3959, 0.8123, 0.8773], ["H", "2i", 0.5156, 0.808, 0.1966], ["S", "2i", 0.366, 0.6495, 0.4881]], "relaxed_in": "r²SCAN+rVV10", "starting_structure": "a measured one from the Crystallography Open Database"}, "ground_state": {"method": "r²SCAN+rVV10", "program": "dft", "energy_above_hull_meV_per_atom": 458, "magnetic_order": "none"}, "notes_on_the_results": {"notes": ["Without the coupling, neither edge is a threefold level that lies clear of the other bands, so no split-off energy is given.", "The remaining notes are on the crystal's structure and ground state.", "Its volume ends 8% smaller than in the measured structure from which it began. The calculation leaves out thermal and zero-point expansion."]}, "run_times": {"this_property": ["r²SCAN single point, 2 runs (36 atoms): 11 s (36 k-points) and 19 s (120 k-points) on 16 vCPUs (AMD EPYC).", "r²SCAN single point with band energies, 3 runs (36 atoms, 36 k-points): from 9 s (bands at 15 k-points) to 20 s (bands at 78 k-points) on 16 vCPUs (AMD EPYC), summing to 43 s.", "r²SCAN+SOC single point with band energies (36 atoms, 36 k-points, with a search for the band edges over many further k-points): 27 s on 16 vCPUs (AMD EPYC).", "Together these used 27 vCPU-minutes."]}}